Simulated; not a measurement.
{"fragment": "CH2CHOH", "formula": "C2H4O", "face": "Ir(111)", "about": "Part of a network of reactions for the thermal atomic layer deposition of Ir on itself. The slab was cut from the crystal at rev-vdW-DF2's lattice (a = 3.859 Å), and is 11.1 Å thick, with its lowest 67% of atoms held. In rev-vdW-DF2's tests of this slab with Cl, CO and an adatom, a finer k-mesh than the energies' moved an energy of adsorption by up to 0.02 eV (1.0%), a wider cell (where the site was the same) by 0.05 eV (2.3%), and more held layers by 0.06 eV (2.9%), where the percentages are of those energies' mean size.", "method": "Plane-wave PAW DFT. rev-vdW-DF2 made the structures and vibrations, from starts that learned potentials proposed, and r²SCAN+rVV10, optB88-vdW and RPBE are single points on those structures. optB88-vdW is close kin to rev-vdW-DF2, so their agreement shows little, and RPBE has no dispersion, so it binds large fragments too weakly. A star marks what is adsorbed. Each fragment is alone in its cell on a clean face, where a film that grows is crowded and rough. Energies are electronic, with no zero-point energy unless they say so. The slab is Ir96, with its lowest 64 atoms held, in a cell of 1.03 nm² by 27.5 Å, with a dipole correction. Its k-mesh is 2×2 shifted for structures and 3×3 shifted for energies, which are extrapolated from a Gaussian smearing of 0.2 eV. Each energy had a search for lower electronic states. rev-vdW-DF2's also tested for a magnet, and the other methods have spin only where it found one. Free molecules and solids were relaxed in rev-vdW-DF2 too, in cells and meshes of their own, and each method has one cutoff for them and the slab. Atoms count as bonded within 1.22 times the sum of their covalent radii plus 0.1 Å, and hollows of different stacking aren't told apart. Wavenumbers are with the slab held still, so by the reduced mass the stretch of a bond to one of its atoms is too low, by up to about half where that atom is much the lighter.", "search": "The learned potential PET-MAD relaxed 112 starts, which were made by docking it at random sites. It then tried 64 changes to the lowest. Another learned potential relaxed 144 more starts. DFT relaxed 3 of the proposed structures.", "known_errors": ["Against 9 binding energies of H, O and small molecules on Ru, Rh and Ir, derived from measurements, the mean absolute error was 0.33 eV (29% of the mean size) in rev-vdW-DF2, 0.49 (43%) in r²SCAN+rVV10, 0.33 (29%) in optB88-vdW and 0.29 (25%) in RPBE. In rev-vdW-DF2, all of them were too strong. RPBE's error is mostly that of NH₃ and two alkanes, which it binds too weakly or not at all. In rev-vdW-DF2, 7 differences between them of over 0.2 eV (0.61 on average) were 25% off, and 100% had the right sign. So rev-vdW-DF2 missed our pass mark (0.2 eV and 25%, with differences under 50% off and 85% right in sign). Trends between faces are barely tested. No measured case had a halogen, a precursor or a large ligand, or was on Mo or a compound.", "A random 75 early fragments were searched again, about three times as hard and from another seed. In rev-vdW-DF2 that found a state over 0.1 eV lower (3% of a mean formation energy) in 6 of them, by at most 0.8 eV. The larger ones among them had had about 50 to 65 starts on PET-MAD, where later ones have 112."], "adsorption_energy_eV": {"reaction": "CH2CHOH(g) → CH2CHOH*", "rev-vdW-DF2": -1.53, "r²SCAN+rVV10": -1.83, "optB88-vdW": -1.46, "RPBE": -0.44, "range": "1.39 eV, 106% of their mean size (0.37 eV without RPBE)", "signs": "agree"}, "formation_energy_eV": {"reaction": "2 CH4(g) + H2O(g) → CH2CHOH* + 3 H2(g)", "rev-vdW-DF2": 1.43, "r²SCAN+rVV10": 1.45, "optB88-vdW": 1.45, "RPBE": 2.72, "range": "1.29 eV, 73% of their mean size (0.02 eV without RPBE)", "signs": "agree"}, "desorption": {"about": "Whole, by detailed balance with an ideal gas, assuming that every collision sticks with no barrier, on 15 sites a nm². It may react sooner. The adsorbate's atoms vibrate harmonically on a rigid slab, with imaginary modes and those under 50 cm⁻¹ raised to that, which understates the entropy of what is loosely bound.", "°C": [200, 300, 400], "rev-vdW-DF2_zero_point_change_on_adsorbing_eV": 0.05, "free_energy_of_adsorption_at_10_Pa_eV": {"rev-vdW-DF2": [-0.13, 0.15, 0.44], "r²SCAN+rVV10": [-0.44, -0.15, 0.13], "optB88-vdW": [-0.07, 0.22, 0.5]}, "log10_rate_constant_per_s": {"rev-vdW-DF2": [2.7, 5.4, 7.3], "r²SCAN+rVV10": [-0.6, 2.7, 5.0], "optB88-vdW": [3.3, 6.0, 7.8], "range": [3.9, 3.3, 2.8]}, "unbound_at_this_structure_or_too_weakly_bound_for_a_rate_in": ["RPBE"]}, "in_rev-vdW-DF2": {"bonded": "C to 1 Ir (×2); O to 1 Ir", "bonds_to_the_slab_Å": {"C1–Ir(s)": [2.13], "C4–Ir(s)": [2.12], "O6–Ir(s)": [2.26]}, "own_bonds_Å": {"C1–H2": 1.1, "C1–H3": 1.1, "C1–C4": 1.49, "C4–H5": 1.1, "C4–O6": 1.47, "O6–H7": 0.99}, "bader_charge_e": -0.12, "bader_charges_e": {"C1": -0.1, "H2": 0.03, "H3": 0.04, "C4": 0.28, "H5": 0.06, "O6": -0.99, "H7": 0.56}, "work_function_eV": {"clean": 5.75, "with_it": 5.08}, "d_band_centre_of_the_bonded_atoms_when_clean_eV": -2.13, "largest_move_of_a_slab_atom_Å": 0.13, "wavenumbers_cm-1": "143 169 199 303 468 472 567 657 714 769 946 1010 1043 1067 1165 1289 1383 2946 2957 3016 3437", "poses_and_their_eV_above_it_on_the_structures_mesh": [["C to 1 Ir (×2); O to 1 Ir", 0.0], ["C to 1 Ir (×2)", 0.24]], "structure_Å": "C1 0.00 0.00 2.12; H2 0.90 0.51 2.48; H3 -0.88 0.31 2.71; C4 0.19 -1.48 2.07; H5 0.84 -1.94 2.83; O6 -1.16 -2.05 2.18; H7 -1.07 -3.03 2.26; Ir(s) -0.38 0.50 0.09; Ir(s) 0.95 -1.90 0.13; Ir(s) -1.81 -1.91 0.03"}, "run_times": ["a search for a fragment's poses with the learned potential PET-MAD (103 atoms): 583 s on 16 vCPUs (AMD EPYC).", "relaxations with a learned potential, and not DFT (103 atoms): 20 s on one shared H100.", "rev-vdW-DF2 relaxation of a slab, 4 runs (96 to 103 atoms): 58 to 363 s each on 16 vCPUs (AMD EPYC).", "rev-vdW-DF2 single point on a slab, with a search for lower electronic states, 3 runs (96 to 103 atoms): 30 to 696 s each on 16 vCPUs (AMD EPYC).", "r²SCAN+rVV10 single point on a slab, with a search for lower electronic states, 2 runs (96 to 103 atoms): 206 to 350 s each on 16 vCPUs (AMD EPYC).", "optB88-vdW single point on a slab, with a search for lower electronic states, 2 runs (96 to 103 atoms): 52 to 131 s each on 16 vCPUs (AMD EPYC).", "RPBE single point on a slab, with a search for lower electronic states, 2 runs (96 to 103 atoms): 39 to 78 s each on 16 vCPUs (AMD EPYC).", "rev-vdW-DF2 force constants of an adsorbate by finite differences in the DFT code, 2 runs (103 atoms): 522 to 937 s each on 16 vCPUs (AMD EPYC)."]}